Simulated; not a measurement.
{"step": "CF3* → CF2* + F*", "face": "W(110)", "about": "Part of a network of reactions for the thermal atomic layer deposition of W on itself. The slab was cut from the crystal at rev-vdW-DF2's lattice (a = 3.172 Å), and is 6.7 Å thick, with its lowest 50% of atoms held. In rev-vdW-DF2's tests of this slab with Cl, CO and an adatom, a finer k-mesh than the energies' moved an energy of adsorption by up to 0.04 eV (2.1%), a wider cell (where the site was the same) by 0.010 eV (0.5%), and more held layers by 0.02 eV (0.8%), where the percentages are of those energies' mean size.", "method": "Plane-wave PAW DFT in our DFT code. rev-vdW-DF2 made the structures and vibrations, from starts that learned potentials proposed, and r²SCAN+rVV10, optB88-vdW and RPBE are single points on those structures. optB88-vdW is close kin to rev-vdW-DF2, so their agreement shows little, and RPBE has no dispersion, so it binds large fragments too weakly. A star marks what is adsorbed. Each fragment is alone in its cell on a clean face, where a film that grows is crowded and rough. Energies are electronic, with no zero-point energy unless they say so. The slab is W64, with its lowest 32 atoms held, in a cell of 1.14 nm² by 22.5 Å, with a dipole correction. Its k-mesh is 3×3 for structures and 3×3 for energies, which are extrapolated from a Gaussian smearing of 0.2 eV. Each energy had a search for lower electronic states. rev-vdW-DF2's also tested for a magnet, and the other methods have spin only where it found one. Wavenumbers are with the slab held still, so by the reduced mass the stretch of a bond to one of its atoms is too low, by up to about half where that atom is much the lighter. Reactants and products are each at their lowest found, and apart, from runs that aren't among those timed here. Atoms count as bonded within 1.22 times the sum of their covalent radii plus 0.1 Å, and hollows of different stacking aren't told apart.", "search": "The learned potential PET-MAD began 18 scans and 40 guesses with the bonds half made, and refined the lowest, which it also tried at 24 other places. Another learned potential climbed from 32 copies of the lowest tops. DFT tried 1 of the lowest paths, and a lower one may exist. Moves between sites and conformers are taken to be faster than the step. One calculator jumped between all these structures, which is the likely cause of any warning on its trajectory's energy.", "known_errors": ["Against 15 barriers of small molecules on Ru, Rh, Ir and NiAl, derived from measurements (three are those of functionals that match molecular beams, one of them RPBE), the mean absolute error was 0.41 eV (46% of the mean size) in rev-vdW-DF2, 0.50 (55%) in r²SCAN+rVV10, 0.35 (39%) in optB88-vdW and 0.16 (18%) in RPBE. On average rev-vdW-DF2 put the 7 from the gas 0.56 eV (77%) too low, the 5 splittings on the surface 0.29 eV (31%) too low and the 3 recombinations 0.28 eV (22%) too high. In rev-vdW-DF2, 29 differences between them of over 0.2 eV (0.87 on average) were 58% off, and 86% had the right sign. So rev-vdW-DF2 missed our pass mark (0.2 eV and 25%, with differences under 50% off and 85% right in sign). RPBE met it. Trends between faces are barely tested. No measured case had a halogen, a precursor or a large ligand, or was on Mo or a silicide.", "A random 162 steps were searched again on PET-MAD alone, about three times as hard and from another seed. In rev-vdW-DF2 its top was over 0.1 eV lower (about 14% of a typical barrier) in 24, and that much higher in 11. Only 10 of the lower ones were converged saddles that lead to the products, and those were at most 0.5 eV lower.", "As a test of the program alone, VASP made r²SCAN+rVV10 single points on the same structures for 1099 steps of smaller fragments without spin. Its barriers differed from our DFT code's by a mean 0.004 eV (0.6% of their mean size), and by at most 0.03."], "outcome": "The top is a saddle that was converged on DFT's forces, with a negative curvature along its mode. DFT relaxations from its two sides gave the structures before and after it. Those could stop at 0.05 eV/Å, so either may be a shelf and no true minimum.", "top_above_the_reactants_eV": {"rev-vdW-DF2": 0.03, "r²SCAN+rVV10": 0.07, "optB88-vdW": 0.02, "RPBE": -0.02, "range": "0.09 eV, of values near zero (0.05 eV without RPBE)"}, "reaction_energy_eV": {"rev-vdW-DF2": -0.94, "r²SCAN+rVV10": -1.04, "optB88-vdW": -0.94, "RPBE": -0.83, "range": "0.21 eV, 22% of their mean size (0.10 eV without RPBE)", "signs": "agree"}, "rates": {"about": "By transition-state theory, at kT/h over the highest in free energy of the top and the two sides, with no tunnelling, diffusion or count of equivalent paths. Where two fragments meet, a constant is per site, and is to be multiplied by both coverages. The adsorbate's atoms vibrate harmonically on a rigid slab, with imaginary modes and those under 50 cm⁻¹ raised to that, which understates the entropy of what is loosely bound.", "°C": [200, 300, 400], "forward": {"rev-vdW-DF2_zero_point_change_to_the_top_eV": -0.01, "rev-vdW-DF2_prefactor_over_the_top_at_300_°C_per_s": "3.8e+12", "log10_rate_constant_per_s": {"rev-vdW-DF2": [12.4, 12.5, 12.5], "r²SCAN+rVV10": [12.0, 12.1, 12.2], "optB88-vdW": [12.5, 12.6, 12.6], "RPBE": [12.9, 12.8, 12.8], "range": [0.9, 0.7, 0.6], "range_without_RPBE": [0.5, 0.5, 0.4]}}, "backward": {"rev-vdW-DF2_zero_point_change_to_the_top_eV": 0.05, "rev-vdW-DF2_prefactor_over_the_top_at_300_°C_per_s": "5.7e+11", "log10_rate_constant_per_s": {"rev-vdW-DF2": [0.9, 2.7, 4.1], "r²SCAN+rVV10": [-0.5, 1.6, 3.1], "optB88-vdW": [1.1, 2.9, 4.2], "RPBE": [2.6, 4.1, 5.2], "range": [3.1, 2.5, 2.1], "range_without_RPBE": [1.6, 1.3, 1.1]}}}, "in_rev-vdW-DF2": {"apart": {"CF3*": "F to 1 W (×2); C to 1 W", "F*": "F to 2 W", "CF2*": "F to 1 W (×2); C to 3 W"}, "along_the_path": {"before": {"eV_against_the_top_on_the_structures_mesh": -0.03, "parting_F1–C2_Å": 1.47, "bonded": "F to 1 W (×2); C to 1 W"}, "top": {"eV_against_the_top_on_the_structures_mesh": 0.0, "parting_F1–C2_Å": 1.59, "bonded": "F to 1 W; C to 1 W"}, "after": {"eV_against_the_top_on_the_structures_mesh": -3.26, "parting_F1–C2_Å": 4.0, "bonded": "F to 1 W (×2); C to 4 W"}}, "at_the_top": {"bonds_to_the_slab_Å": {"F1–W(s)": [2.21], "C2–W(s)": [2.22]}, "own_bonds_Å": {"F1–C2": 1.59, "C2–F3": 1.37, "C2–F4": 1.34}, "bader_charge_e": -0.7, "bader_charges_e": {"F1": -0.6, "C2": 1.19, "F3": -0.65, "F4": -0.64}, "work_function_eV": {"clean": 5.02, "with_it": 5.17}, "d_band_centre_of_the_bonded_atoms_when_clean_eV": 0.0, "largest_move_of_a_slab_atom_Å": 0.08, "wavenumbers_cm-1": "27i 80 93 167 196 214 331 410 554 661 963 1085", "structure_Å": "F1 0.00 0.00 2.22; C2 -1.56 -0.33 2.15; F3 -1.53 -1.58 2.69; F4 -2.01 0.47 3.13; W(s) 0.51 -0.03 0.06; W(s) -2.28 -0.02 0.08"}}, "notes": ["Past the top further bonds part, to give CF* + 2 F*, so the path doesn't end at the equation's products, and any backward rate follows only from detailed balance."], "run_times": ["a search for a fragment's poses with the learned potential PET-MAD (68 atoms): 645 s on 16 vCPUs (Intel Xeon).", "a search for a step's saddles with the learned potential PET-MAD (68 atoms): 799 s on 16 vCPUs (Intel Xeon).", "rev-vdW-DF2 search for a saddle and its ends in our DFT code, with the learned potential PET-MAD choosing the steps, 2 runs (68 atoms): 222 to 4,224 s each on 16 vCPUs (AMD EPYC, Intel Xeon).", "rev-vdW-DF2 relaxation of a slab in our DFT code (64 atoms): 78 s on 16 vCPUs (Intel Xeon).", "rev-vdW-DF2 single point on a slab in our DFT code, with a search for lower electronic states, 3 runs (64 to 68 atoms): 35 to 435 s each on 16 vCPUs (AMD EPYC).", "r²SCAN+rVV10 single point on a slab in our DFT code, with a search for lower electronic states, 2 runs (64 to 68 atoms): 147 to 196 s each on 16 vCPUs (AMD EPYC, Intel Xeon).", "optB88-vdW single point on a slab in our DFT code, with a search for lower electronic states, 2 runs (64 to 68 atoms): 75 to 150 s each on 16 vCPUs (AMD EPYC, Intel Xeon).", "RPBE single point on a slab in our DFT code, with a search for lower electronic states, 2 runs (64 to 68 atoms): 36 to 71 s each on 16 vCPUs (AMD EPYC, Intel Xeon).", "searches for saddles and their ends with a learned potential, and not DFT (68 atoms): 5 s on one shared H100.", "rev-vdW-DF2 force constants of an adsorbate by finite differences in our DFT code (68 atoms): 763 s on 16 vCPUs (AMD EPYC)."]}